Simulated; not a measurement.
{"formula": "AlSnO3", "space_group": "P-31m", "property": "effective masses", "method": {"name": "r²SCAN without spin–orbit coupling or phonons, as the bare bands' conductivity masses, averaged over each edge's carriers at 300 K", "program": "The DFT code and BoltzTraP2 26.3.1", "known_error": "In our tests against HSE06 with spin–orbit coupling, r²SCAN's mean masses were 8% off for the electrons of 12 semiconductors and 13% off for the holes of nine, which were mostly too light."}, "notes": ["A carrier's mass is the harmonic mean over directions.", "The distance to the next band is the least at one k-point, among the states within 0.1 eV of the edge.", "The remaining notes are on the crystal's structure and ground state.", "The gap in r²SCAN is typically 20 to 30% too narrow, by our tests."], "values": {"electron_mass_mₑ": 0.37, "electron_masses_by_direction_mₑ": {"in the ab plane": 0.48, "along c": 0.26}, "electron_density_of_states_mass_mₑ": 0.38, "effective_density_of_conduction_states_at_300_K_per_cm3": 5.8e+18, "conduction_bottom_at": "A", "distance_to_the_next_conduction_band_eV": 2.91, "hole_mass_mₑ": 0.64, "hole_masses_by_direction_mₑ": {"in the ab plane": 2.0, "along c": 0.27}, "hole_density_of_states_mass_mₑ": 0.95, "effective_density_of_valence_states_at_300_K_per_cm3": 2.3e+19, "valence_top_at": "A", "distance_to_the_next_valence_band_eV": 0.53}, "structure": {"cell": {"a": 4.969, "c": 6.459}, "sites": [["Al", "2c", "1/3", "2/3", 0], ["Sn", "2e", 0, 0, 0.2839], ["O", "6k", 0.3636, 0, 0.161]], "relaxed_in": "r²SCAN", "starting_structure": "a calculated one from the Alexandria database"}, "ground_state": {"method": "r²SCAN", "program": "dft", "energy_above_hull_meV_per_atom": 122, "magnetic_order": "none"}, "run_times": {"this_property": ["r²SCAN single point with band energies, 4 runs (10 atoms, 81 k-points): from 9 s (bands at 54 k-points) to 17 s (bands at 144 k-points) on 4 vCPUs (AMD EPYC), summing to 57 s.", "r²SCAN single point with band energies, 2 runs (10 atoms, 81 k-points, bands at 320 k-points): 5 to 8 s each on 16 vCPUs (AMD EPYC).", "BoltzTraP2, band interpolation and Boltzmann transport (10 atoms, 2 bands, 485 irreducible k-points): 18 s on 4 vCPUs (AMD EPYC).", "Together these used 8.5 vCPU-minutes."]}}